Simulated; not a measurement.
{"formula": "LaNi6In6", "space_group": "Immm", "property": "electric field gradients and quadrupole couplings", "method": {"name": "r²SCAN", "program": "our DFT code", "known_error": "In our tests on 74 crystals, none a known magnet or with a U, 83 quadrupole couplings lay typically 10% from the measured ones, but small ones can be far off, and in four salts with nearly degenerate d orbitals Fe's Mössbauer splittings were mostly 1.6 to 3 times too large."}, "notes": ["The gradients are for atoms at rest. Vzz is the tensor's principal value of largest size. A coupling is the size of eQVzz/h, for the isotope's tabulated quadrupole moment Q (Stone, IAEA, INDC(NDS)-0833, 2021). A site's number counts its element's sites in the structure's order.", "Spin–orbit coupling is left out, which can move the gradients at and beside In. In our tests it moved some heavy elements' by next to nothing, and Bi's in Bi₂Se₃ by over half.", "The gradients are those of the magnetic state, whose order, uneven filling of the orbitals or slight distortion can give a site a gradient or an asymmetry that the structure's symmetry forbids. Where it makes a site's atoms differ, the largest is given. An NQR line leaves out the hyperfine field of that order, which would split it."], "caution": "Some of these results are doubtful; see the notes after them.", "structure": {"cell": {"a": 5.287, "b": 8.997, "c": 9.224}, "sites": [["La", "2a", 0, 0, 0], ["Ni", "4h", 0, 0.2627, 0.5], ["Ni", "8k", 0.25, 0.25, 0.25], ["In", "4g", 0, 0.336, 0], ["In", "4i", 0, 0, 0.3448], ["In", "4j", 0.5, 0, 0.1862]], "relaxed_in": "r²SCAN", "starting_structure": "a calculated one from the Alexandria database"}, "values": {"sites": {"La": {"Vzz_1e21_V_per_m2": -5.61, "asymmetry": 0.59, "isotope": "139La", "quadrupole_coupling_size_MHz": 27.9, "highest_NQR_line_MHz": 5.77}, "Ni1": {"Vzz_1e21_V_per_m2": -0.59, "asymmetry": 0.65, "isotope": "61Ni", "quadrupole_coupling_size_MHz": 2.3, "highest_NQR_line_MHz": 1.23}, "Ni2": {"Vzz_1e21_V_per_m2": null}, "In1": {"Vzz_1e21_V_per_m2": -1.52, "asymmetry": 0.69, "Vzz_axis": "along c", "isotope": "115In", "quadrupole_coupling_size_MHz": 28.5, "highest_NQR_line_MHz": 4.55}, "In2": {"Vzz_1e21_V_per_m2": 12.6, "asymmetry": 0.95, "Vzz_axis": "along a", "isotope": "115In", "quadrupole_coupling_size_MHz": 234, "highest_NQR_line_MHz": 36.1}, "In3": {"Vzz_1e21_V_per_m2": -14.8, "asymmetry": 0.72, "Vzz_axis": "along b", "isotope": "115In", "quadrupole_coupling_size_MHz": 276, "highest_NQR_line_MHz": 44.1}}}, "ground_state": {"method": "r²SCAN", "program": "our DFT code", "energy_above_hull_meV_per_atom": 79, "magnetic_order": "antiferromagnetic", "kind_of_order_is_decided_in_this_method": false}, "notes_on_the_results": {"notes": ["In 10²¹ V/m², Vzz comes out as −0.63 (asymmetry 0.85) at Ni2. That isn't given as a value, since it changes much with the k-points.", "By Löwdin's projections, In1's p orbital along the axis of Vzz holds 0.77 electrons, and the two across it 0.74 each on average; In2's p orbital along the axis of Vzz holds 0.62 electrons, and the two across it 0.83 each on average; In3's p orbital along the axis of Vzz holds 0.95 electrons, and the two across it 0.70 each on average. These counts move charge from anions to cations, so they compare only between sites with like neighbours, and to about 0.03 electron. In our tests such counts followed large changes of a gradient, but not always those of about 10%.", "The gradient at Ni1 is less sure than the known error says. In our repeats of gradients over 0.3 × 10²¹ V/m² that passed our other checks, our DFT code's and VASP's sizes differed by over a quarter at 17 of 48 sites of Ni and 12 of 44 of Ir, against 4% of all others.", "At La and Ni1, a coarser mesh of k-points may change the gradient by up to a quarter, or by 0.04 × 10²¹ V/m² where it is small.", "Where the asymmetry is near 1, Vzz's sign and axis say little.", "The remaining notes are on the crystal's structure and ground state.", "The magnetic order is undecided, since the lowest states are too close to rank with confidence. Only some starts reach its moments, and DFT often gives such a metal moments that the real one lacks, so this one's may not be real."]}, "run_times": {"this_property": ["Our DFT code, r²SCAN single point with electric field gradients, 2 runs (26 atoms, spin-polarised): 42 s (128 k-points) and 3.0 min (224 k-points) on 16 vCPUs.", "Our DFT code, r²SCAN single point (26 atoms, 250 k-points, spin-polarised): 65 s on 16 vCPUs (AMD EPYC).", "Together these used 77 vCPU-minutes."]}}